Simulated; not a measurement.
{"formula": "AlP", "space_group": "F-43m", "property": "a dopant's or impurity's charge states, levels and formation energy", "of": {"defect": "Rh on Al's site"}, "series": ["Guests on Al's site in AlP (F-43m)", "Rh on Al's site in different crystals"], "results": {"r²SCAN": {"method": {"name": "r²SCAN supercell at one k-point, searched from several starting structures in PBEsol, corrected for its size, and set against HSE06's band edges", "program": "VASP 6.6.1 for the supercells and the alignment of the band edges, and our DFT code for the host's permittivities, gap in HSE06 and competing phases, with our own scripts for the search, the relaxations and the size correction", "known_error": "As it's run here, against 33 measured levels of 4d and 5d metals on a site (21 in Si or Ge), this method was 0.18 eV off on average, or 14% of the gap (35% at worst), and mostly too high, where guessing mid-gap is 26% off. Any that it didn't find in the gap (5) count as at its edge. That passed our mark. The tests of the method as it's run here weren't blind: the calculation, and our rules for which values count, were refined after results on those cases had been seen, though nothing was fitted to them. Localised holes have come out as much as 0.8 eV too deep, which for Zn in Ga₂O₃ was 108% of the measured depth. Formation energies were checked only for 8 interstitial 3d metals in Si, and were 0.43 eV (16%) from measured ones on average, and mostly too low.", "formation_energies": "They are VASP's, all lowered by 0.01 eV, which is our DFT code's difference from it on single points at a charge of 0, each with its own elements. That is because VASP's PAW files here are lighter."}, "values": {"host_band_gap_in_HSE06_eV": 2.28, "stable_charges": [2, 1, 0, -1], "transition_levels": [{"charges": "+2/+1", "above_valence_band_eV": null, "below_conduction_band_eV": null}, {"charges": "+1/0", "rests_on": "the carrier's orbital in the distorted cell without it, which avoids self-interaction", "above_valence_band_eV": 0.93, "below_conduction_band_eV": 1.36, "kind": "hole localised at the defect"}, {"charges": "0/-1", "above_valence_band_eV": 1.67, "below_conduction_band_eV": 0.61}], "formation_energy_with_fermi_level_at_valence_band_top_eV": {"+2": 1.48, "+1": 1.68, "0": 2.61, "-1": 4.27, "-2": 6.66}, "formation_energy_with_fermi_level_in_mid_gap_eV": 2.61, "growth_for_these_energies": {"favours_the_defect": "most", "chemical_potentials_from_elements_at_0_K_eV": {"Rh": -1.3, "Al": -1.03}, "in_equilibrium_with": ["solid RhP₂ from the Materials Project", "solid RhAl from the Materials Project"]}, "unpaired_electrons": {"+2": 0, "+1": 1, "0": null, "-1": null}, "capture_of_a_carrier": {"charge_before": 1, "captures": "electron", "zero_phonon_line_eV": 1.36, "relaxation_energy_eV": 0.25, "mean_phonon_energy_meV": 35, "huang_rhys_factor": 7.2, "classical_barrier_to_nonradiative_capture_eV": 1.2, "emission_peak_if_radiative_eV": 1.1, "emission_width_at_300_K_eV": 0.29}}, "bader_charges": {"method": "Bader's partition of r²SCAN's density in our DFT code, on VASP's structures and spins, in units of e. They are usually much smaller than formal charges.", "by_the_cell's_charge": {"+2": {"guest": 0.05, "atom_that_it_replaces": 2.21, "nearest_neighbours": [{"element": "P", "count": 4, "mean_charge": -1.38, "in_the_perfect_crystal": -2.21}]}, "0": {"guest": 0.01, "atom_that_it_replaces": 2.21, "nearest_neighbours": [{"element": "P", "count": 4, "mean_charge": -1.64, "in_the_perfect_crystal": -2.21}]}, "−1": {"guest": 0.06, "atom_that_it_replaces": 2.21, "nearest_neighbours": [{"element": "P", "count": 4, "mean_charge": -1.82, "in_the_perfect_crystal": -2.21}]}}}, "second_code": {"method": "Our DFT code repeated the stable states in r²SCAN as single points on VASP's structures and spins, with its own PAW files and its own energies of the elements. It then searched each for a lower electronic state, with the spin free and the atoms held. The structures, the band edges, any change in a larger supercell and any hydrogen-like estimate are taken from the first calculation, so those aren't checked. For a localised carrier only the closed shell at its structure was repeated, since its energy is taken from that.", "levels_above_valence_band": {"(+1/0)": {"VASP_eV": 0.93, "dft_eV": 0.92, "difference_as_percent_of_the_gap": -0.5}, "(0/−1)": {"VASP_eV": 1.67, "dft_eV": 1.66, "difference_as_percent_of_the_gap": -0.5}}, "formation_energy_from_the_elements_in_mid_gap": {"VASP_eV": 2.36, "dft_eV": 2.34, "difference_as_percent": -0.6}, "search_by_charge": {"+2": "It found no state more than 0.05 eV lower.", "0": "It found no state more than 0.05 eV lower.", "−1": "It found no state more than 0.05 eV lower."}}}, "HSE06": {"method": {"name": "HSE06 supercell at one k-point, with the atoms relaxed from where r²SCAN left them after a search in PBEsol, and corrected for its size", "program": "Our DFT code, after the semilocal runs in VASP 6.6.1, with our own scripts for the search, the relaxations and the size correction", "known_error": "As it's run here, against 33 measured levels of 4d and 5d metals on a site (21 in Si or Ge), this method was 0.12 eV off on average, or 10% of the gap (32% at worst), and mostly too high, where guessing mid-gap is 26% off. Any that it didn't find in the gap (6) count as at its edge. That passed our mark. The tests of the method as it's run here weren't blind: the calculation, and our rules for which values count, were refined after results on those cases had been seen, though nothing was fitted to them. It usually binds a localised hole less deeply than the study in r²SCAN does."}, "values": {"host_band_gap_eV": 2.28, "stable_charges": [2, 1, 0, -1], "transition_levels": [{"charges": "+2/+1", "above_valence_band_eV": 0.06, "below_conduction_band_eV": 2.22}, {"charges": "+1/0", "above_valence_band_eV": 0.73, "below_conduction_band_eV": 1.56}, {"charges": "0/-1", "above_valence_band_eV": 1.54, "below_conduction_band_eV": 0.74}], "capture_of_a_carrier": {"charge_before": 1, "captures": "electron", "zero_phonon_line_eV": 1.56, "relaxation_energy_eV": 0.29, "mean_phonon_energy_meV": 33, "huang_rhys_factor": 8.6, "classical_barrier_to_nonradiative_capture_eV": 1.4, "emission_peak_if_radiative_eV": 1.27, "emission_width_at_300_K_eV": 0.31}}}, "DD-RSH-CAM": {"method": {"name": "DD-RSH-CAM supercell at one k-point, with the atoms relaxed from where r²SCAN left them after a search in PBEsol, and corrected for its size", "program": "Our DFT code, after the semilocal runs in VASP 6.6.1, with our own scripts for the search, the relaxations and the size correction", "known_error": "As it's run here, against 31 measured levels of 4d and 5d metals on a site (21 in Si or Ge), this method was 0.17 eV off on average, or 13% of the gap (32% at worst), and mostly too high, where guessing mid-gap is 25% off. Any that it didn't find in the gap (6) count as at its edge. That passed our mark. It gave no value for 2 more. The tests of the method as it's run here weren't blind: the calculation, and our rules for which values count, were refined after results on those cases had been seen, though nothing was fitted to them. Localised holes have come out over 1 eV too deep, which for Li in MgO is over 150% of the measured depth."}, "values": {"host_band_gap_eV": 2.49, "stable_charges": [2, 1, 0, -1], "transition_levels": [{"charges": "+2/+1", "above_valence_band_eV": 0.13, "below_conduction_band_eV": 2.36}, {"charges": "+1/0", "above_valence_band_eV": 0.82, "below_conduction_band_eV": 1.67}, {"charges": "0/-1", "above_valence_band_eV": 1.46, "below_conduction_band_eV": 1.03}], "capture_of_a_carrier": {"charge_before": 1, "captures": "electron", "zero_phonon_line_eV": 1.67, "relaxation_energy_eV": 0.32, "mean_phonon_energy_meV": 34, "huang_rhys_factor": 9.3, "classical_barrier_to_nonradiative_capture_eV": 1.43, "emission_peak_if_radiative_eV": 1.35, "emission_width_at_300_K_eV": 0.32}}}}, "agreement": "The functionals r²SCAN, HSE06 and DD-RSH-CAM agree that this defect can turn positive (a donor level) or negative (an acceptor level), and that it is stable at a charge of +2, +1, 0 and −1. A level counts here however deep it is, and needn't dope the crystal. Of the levels that can be compared, (0/−1) differs most: r²SCAN, HSE06 and DD-RSH-CAM put it 73%, 68% and 59% of the way up their gaps, and differ by 14% of the gap. Levels that aren't settled in r²SCAN are left out of this comparison, and may differ more. These results aren't independent: the hybrids start from r²SCAN's structures and spins, or from each other's, and try no other charge, and r²SCAN takes HSE06's band edges.", "formation_energy_from_the_elements_in_mid_gap": {"about": "The guest comes from its element at 0 K, and any atom that it replaces returns to its own, so no compound limits their chemical potentials. The Fermi level is in the middle of HSE06's gap, and each method has its own lowest charge there. The elements have r²SCAN's structures and magnetic orders in each method, but for weak moments and moves worth under 0.05 eV, and any change that r²SCAN found in a larger supercell is added in each. Unless it's noted otherwise, the r²SCAN and rev-vdW-DF2 values are VASP's, shifted by our DFT code's difference from it on single points in r²SCAN. The HSE06 value comes from the same code and supercells as its levels, with no dispersion forces. The rev-vdW-DF2 value comes from single points in VASP on r²SCAN's structures and spins, at each charge within 0.5 eV of the lowest in r²SCAN. HSE06's and rev-vdW-DF2's formation energies haven't been checked against measurements. HSE06's value rests on elemental Rh, and a hybrid is poorly suited to a metal with partly filled d bands.", "r²SCAN": {"program": "VASP, shifted towards our DFT code", "charge": 0, "energy_eV": 2.34}, "HSE06": {"program": "our DFT code", "charge": 0, "energy_eV": 2.08, "by_charge_with_fermi_level_at_valence_band_top_eV": {"+2": 1.3, "+1": 1.35, "0": 2.08, "−1": 3.62}}, "rev-vdW-DF2": {"program": "VASP, shifted towards our DFT code", "charge": 0, "energy_eV": 2.28}, "agreement": {"on_the_sign": "they agree", "spread_eV": 0.26, "spread_as_percent_of_the_mean_size": 12}}, "explaining_quantities": {"about": "These are for the first supercell, and the charges that came out stable, except those whose energy is only an estimate. Each functional relaxes from the last one's structure, and stops once it's predicted to gain under 8 meV more (16 in r²SCAN, after its first step), so distances may be a few hundredths of an Å off its own minimum, or still the last one's. One k-point can split bonds that should be equal, by as much as 6% for a soft centre in a narrow gap, and so a splitting of that size doesn't show a real distortion. A guest's move off its site may be false too. Orbitals are Kohn–Sham ones at the supercell's one k-point, which misses the band edges, and count from that functional's own valence-band top with no correction for the cell's charge, so they aren't transition levels. The nearest atoms needn't all be bonded.", "host_band_edges_on_r²SCAN's_structure_with_the_mean_potentials_aligned": {"r²SCAN": {"valence_band_top_eV": 0.0, "conduction_band_bottom_eV": 1.93}, "HSE06": {"valence_band_top_eV": -0.3, "conduction_band_bottom_eV": 1.98}}, "host_static_permittivity_in_r²SCAN_principal_values": [9.5, 9.5, 9.5], "r²SCAN": {"moments_and_shares": "within VASP's atomic spheres", "nearest_atoms_of_the_replaced_atom_Å": {"P": [2.37, 2.37, 2.37, 2.37]}, "by_charge": {"+2": {"nearest_atoms_Å": {"P": [2.3, 2.3, 2.3, 2.3]}, "guest_off_its_site_Å": 0.05, "largest_move_of_a_host_atom_Å": 0.11, "the_cell's_moment_μB": 0, "highest_filled_orbital": {"eV": -0.23, "percent_on_the_guest": 5}, "lowest_empty_orbital": {"eV": 0.52, "percent_on_the_guest": 55}}, "+1": {"nearest_atoms_Å": {"P": [2.31, 2.31, 2.31, 2.33]}, "guest_off_its_site_Å": 0.05, "largest_move_of_a_host_atom_Å": 0.1, "percent_of_the_trapped_carrier_on_the_guest": 62}, "0": {"is_settled": false, "nearest_atoms_Å": {"P": [2.3, 2.32, 2.32, 2.32]}, "guest_off_its_site_Å": 0.22, "largest_move_of_a_host_atom_Å": 0.2, "the_cell's_moment_μB": 0, "highest_filled_orbital": {"eV": 0.67, "percent_on_the_guest": 59}, "lowest_empty_orbital": {"eV": 1.39, "percent_on_the_guest": 56}}, "-1": {"is_settled": false, "nearest_atoms_Å": {"P": [2.35, 2.35, 2.36, 2.36]}, "guest_off_its_site_Å": 0.01, "largest_move_of_a_host_atom_Å": 0.03, "the_cell's_moment_μB": 3, "moment_on_the_guest_μB": 1.35, "highest_filled_orbital": {"eV": 1.14, "percent_on_the_guest": 51}, "lowest_empty_orbital": {"eV": 1.7, "percent_on_the_guest": 72}}}}, "HSE06": {"moments_and_shares": "Hirshfeld's and Voronoi's, in our DFT code", "nearest_atoms_of_the_replaced_atom_Å": {"P": [2.37, 2.37, 2.37, 2.37]}, "by_charge": {"+2": {"nearest_atoms_Å": {"P": [2.28, 2.28, 2.28, 2.29]}, "guest_off_its_site_Å": 0.06, "largest_move_of_a_host_atom_Å": 0.14, "the_cell's_moment_μB": 0, "highest_filled_orbital": {"eV": -0.28, "percent_on_the_guest": 2}, "lowest_empty_orbital": {"eV": 0.97, "percent_on_the_guest": 31}}, "+1": {"no_atom_moved_in_this_functional": true, "nearest_atoms_Å": {"P": [2.31, 2.31, 2.31, 2.33]}, "guest_off_its_site_Å": 0.05, "largest_move_of_a_host_atom_Å": 0.1, "the_cell's_moment_μB": 1, "moment_on_the_guest_μB": 0.44, "highest_filled_orbital": {"eV": 0.11, "percent_on_the_guest": 25}, "lowest_empty_orbital": {"eV": 1.33, "percent_on_the_guest": 31}}, "0": {"nearest_atoms_Å": {"P": [2.29, 2.31, 2.31, 2.31]}, "guest_off_its_site_Å": 0.25, "largest_move_of_a_host_atom_Å": 0.23, "the_cell's_moment_μB": 0, "highest_filled_orbital": {"eV": 0.38, "percent_on_the_guest": 29}, "lowest_empty_orbital": {"eV": 1.86, "percent_on_the_guest": 34}}, "-1": {"no_atom_moved_in_this_functional": true, "nearest_atoms_Å": {"P": [2.35, 2.35, 2.36, 2.36]}, "guest_off_its_site_Å": 0.01, "largest_move_of_a_host_atom_Å": 0.03, "the_cell's_moment_μB": 3, "moment_on_the_guest_μB": 1.51, "highest_filled_orbital": {"eV": 0.99, "percent_on_the_guest": 27}, "lowest_empty_orbital": {"eV": 2.27, "percent_on_the_guest": 40}}}}, "DD-RSH-CAM": {"moments_and_shares": "Hirshfeld's and Voronoi's, in our DFT code", "nearest_atoms_of_the_replaced_atom_Å": {"P": [2.37, 2.37, 2.37, 2.37]}, "by_charge": {"+2": {"nearest_atoms_Å": {"P": [2.27, 2.27, 2.28, 2.28]}, "guest_off_its_site_Å": 0.07, "largest_move_of_a_host_atom_Å": 0.15, "the_cell's_moment_μB": 0, "highest_filled_orbital": {"eV": -0.28, "percent_on_the_guest": 2}, "lowest_empty_orbital": {"eV": 1.25, "percent_on_the_guest": 30}}, "+1": {"nearest_atoms_Å": {"P": [2.29, 2.29, 2.3, 2.32]}, "guest_off_its_site_Å": 0.04, "largest_move_of_a_host_atom_Å": 0.12, "the_cell's_moment_μB": 1, "moment_on_the_guest_μB": 0.52, "highest_filled_orbital": {"eV": 0.04, "percent_on_the_guest": 21}, "lowest_empty_orbital": {"eV": 1.59, "percent_on_the_guest": 29}}, "0": {"nearest_atoms_Å": {"P": [2.29, 2.31, 2.31, 2.31]}, "guest_off_its_site_Å": 0.25, "largest_move_of_a_host_atom_Å": 0.22, "the_cell's_moment_μB": 0, "highest_filled_orbital": {"eV": 0.32, "percent_on_the_guest": 26}, "lowest_empty_orbital": {"eV": 2.18, "percent_on_the_guest": 33}}, "-1": {"nearest_atoms_Å": {"P": [2.37, 2.37, 2.37, 2.37]}, "guest_off_its_site_Å": 0.02, "largest_move_of_a_host_atom_Å": 0.04, "the_cell's_moment_μB": 3, "moment_on_the_guest_μB": 1.71, "highest_filled_orbital": {"eV": 0.8, "percent_on_the_guest": 21}, "lowest_empty_orbital": {"eV": 2.66, "percent_on_the_guest": 36}}}}}, "structure": {"host": {"relaxed_in": "r²SCAN", "relaxed_by": "our DFT code", "cell": {"a": 5.478}, "sites": [["Al", "4a", 0, 0, 0], ["P", "4c", 0.25, 0.25, 0.25]], "starting_structure": "a measured one from the Crystallography Open Database"}, "defect_in_r²SCAN": {"supercell_vectors_Å": [[-8.218, 0.0, 8.218], [0.0, 8.218, 8.218], [-8.218, 8.218, 0.0]], "the_16_nearest_atoms_from_the_guest_by_charge_Å": {"+2": [["P", 1.3, 1.37, 1.3], ["P", -1.31, 1.37, -1.3], ["P", 1.34, -1.29, -1.35], ["P", -1.36, -1.29, 1.34], ["Al", 2.76, -2.71, 0.05], ["Al", 0.04, -2.71, 2.76], ["Al", -0.06, -2.71, -2.77], ["Al", -2.78, -2.71, -0.06], ["Al", 2.75, 0.02, 2.75], ["Al", -2.76, 0.02, -2.75], ["Al", 2.76, 0.12, -2.77], ["Al", -2.77, 0.12, 2.76], ["Al", 2.74, 2.8, -0.07], ["Al", -0.07, 2.8, 2.74], ["Al", 0.05, 2.8, -2.75], ["Al", -2.75, 2.8, 0.06]], "+1": [["P", 1.32, -1.36, -1.31], ["P", -1.31, -1.36, 1.32], ["P", 1.39, 1.22, 1.39], ["P", -1.39, 1.24, -1.39], ["Al", 2.74, 2.67, -0.01], ["Al", -2.75, 2.67, 0.01], ["Al", -0.01, 2.67, 2.75], ["Al", 0.0, 2.67, -2.75], ["Al", -2.74, 0.01, 2.74], ["Al", 2.74, 0.01, -2.74], ["Al", -2.74, -2.77, -0.04], ["Al", -0.04, -2.77, -2.75], ["Al", 2.75, -2.78, 0.04], ["Al", 0.03, -2.78, 2.75], ["Al", -2.78, -0.08, -2.78], ["Al", 2.78, -0.09, 2.78]], "0, not settled": [["P", 1.46, 1.01, 1.47], ["P", -1.46, 1.03, -1.47], ["P", 1.27, -1.47, -1.27], ["P", -1.27, -1.47, 1.27], ["Al", 2.75, 2.47, 0.03], ["Al", 0.03, 2.47, 2.76], ["Al", -2.76, 2.47, -0.04], ["Al", -0.04, 2.48, -2.76], ["Al", -2.72, -0.18, 2.72], ["Al", 2.71, -0.17, -2.72], ["Al", -2.72, -2.9, -0.03], ["Al", 2.72, -2.9, 0.02], ["Al", -0.03, -2.9, -2.72], ["Al", 0.02, -2.9, 2.72], ["Al", -2.81, -0.26, -2.82], ["Al", 2.82, -0.27, 2.82]], "-1, not settled": [["P", -1.36, 1.36, -1.36], ["P", 1.36, 1.37, 1.36], ["P", 1.36, -1.36, -1.37], ["P", -1.37, -1.36, 1.36], ["Al", 2.73, -2.72, -0.02], ["Al", 2.72, 0.03, 2.72], ["Al", -2.72, 0.03, -2.72], ["Al", -0.02, -2.72, 2.73], ["Al", 0.01, -2.72, -2.73], ["Al", -2.73, -2.72, 0.01], ["Al", -0.02, 2.73, -2.72], ["Al", -2.72, 2.73, -0.01], ["Al", 0.01, 2.73, 2.72], ["Al", 2.72, 2.73, 0.01], ["Al", -2.73, 0.0, 2.73], ["Al", 2.73, 0.0, -2.73]]}}}, "notes": {"on all the methods": ["Charges from +2 to −4 were calculated, in a supercell of 54 atoms whose images lie 11.6 Å apart. There, at one mean-value k-point, away from Γ, VASP relaxed 45 defect structures with PBEsol, and then, with r²SCAN, the best at each charge that the defect held. A relaxation stops, often at its first step in the second functional, once it is predicted to gain under 4 meV more in the first or 8 meV in the second (16 after its first step), and that gain is counted. One that runs out of steps may have up to 50 meV left. The size correction (after Kumagai and Oba) uses a static permittivity of 9.5. Of the structures in PBEsol, 20 began from random distortions, at charges of +2, +1, 0, −1 and −2. Where PBEsol left other forms near the best there, the lowest few were relaxed in r²SCAN too. That stage found no clearly lower state that is counted.", "With r²SCAN, VASP also ran the states that are stable or nearly so in a larger supercell, of 128 atoms whose images lie 15.5 Å apart, but not every run there finished and came to rest. So they all keep the first cell's energies.", "An electron that might trap itself beside it wasn't sought.", "Only the nearest neighbours are listed, so longer bonds may be left out.", "Every value leaves out spin–orbit coupling, which in r²SCAN narrows the host's gap by 0.02 eV (1%).", "The host was relaxed with its symmetry kept. On a coarser k-mesh that both codes took, VASP's gap with the supercell's PAW files differs from our DFT code's in HSE06 by +0.004 eV (+0.2%), and in DD-RSH-CAM by +0.014 eV (+0.6%).", "DD-RSH-CAM's share of exact exchange comes from the electronic permittivity in r²SCAN, and wasn't made self-consistent. Fitted to the screening in the random-phase approximation on r²SCAN's bands, its inverse range is 1.23 Å⁻¹.", "The search can still miss a lower structure. In 91 settled defects of a random sample, twelve further random starting structures at each charge that they held lowered the least energy at some Fermi level by over 0.1 eV in 11, in r²SCAN's first supercell. The median of those falls was 0.4 eV (17% of the gap), and the largest 1.9 eV. Counting unstable charges too, 27 of 424 states fell by over 0.1 eV. This record's values include no such further random structures.", "To scale any error here, 0.1 eV is 4.4% of this crystal's gap in HSE06. The tests and other runs of ours that the methods' notes cite mostly used earlier builds of the programs."], "on r²SCAN": ["Aligned by the mean electrostatic potential, HSE06's valence-band top lies 0.30 eV below r²SCAN's, and its conduction-band bottom 0.05 eV above r²SCAN's, whose gap is 1.93 eV with the supercell's settings. Unless it is said below, a deep level stays put while those edges move, so its depth changes by that edge's shift.", "The level (+2/+1) isn't settled, since if the localised hole comes out too deep, it comes out too near the valence band. The crossing (+2/0) doesn't depend on that, and lies 0.56 eV above the valence-band top. At the level (+1/0) the hole is localised on a single Rh (one with 4 P neighbours). Its energy is taken from the orbital that it empties, in the distorted cell with that orbital filled, since r²SCAN would spread it out, and moves with the valence-band top from r²SCAN to HSE06.", "At a charge of 0, it has 4 P at 2.32 Å, where Al had 4 P at 2.37 Å. At a charge of −1, with three unpaired electrons and 71% of the atoms' spin on one Rh, it has 4 P at 2.36 Å, where Al had 4 P at 2.37 Å. At a charge of +2, it has 4 P at 2.30 Å, where Al had 4 P at 2.37 Å. At a charge of +1 the defect has the localised hole. 62% of its orbital is on one Rh, with 19% in all on two P nearby. The Rh's 4 bonds to P, of 2.32 Å, change by between −0.02 and +0.01 Å.", "At a charge of +1 the defect can capture an electron from the conduction-band bottom, which frees 1.36 eV. The atoms then move, by 2.4 amu^½ Å in mass-weighted distance, and give 0.25 eV to phonons, so the emission peaks at 1.10 eV. Of that relaxation, 0.05 eV is the correction for the cell's size, mostly for the ions' polarisation beyond it. The motion and its forces are only those within the cell. By the forces that set off that motion, the phonons' mean energy is 35 meV, and so the Huang–Rhys factor is 7.2. That makes the band 0.22 eV wide at half its height in the cold, and 0.29 eV at 300 K. The two states' parabolas cross 1.2 eV up, which is the classical barrier to capture without light. Any error in HSE06's gap passes into these energies. Stiff modes rule the phonons' mean energy, so the Huang–Rhys factor is a lower bound. This isn't the light of a transition within Rh's own d or f shells, which wasn't calculated. In our tests of an earlier version of this method in GaN, emission peaks were 0.15 to 0.9 eV too low, or 4 to 26% of its gap.", "Where Rh has a partly filled d or f shell, its levels are less sure, since r²SCAN misplaces such a shell. The spin isn't settled, since with two unpaired electrons the charge of 0 lies only about 0.04 eV higher than with none; and with one unpaired electron the charge of −1 lies only about 0.09 eV higher than with three.", "These numbers aren't settled, and are only for information. Counted from the valence-band top, the runs put the level (+2/+1) at 0.20 eV.", "With the Fermi level at the valence-band top, the formation energy is 9.90 eV at a charge of −3 and 13.65 eV at −4. By these runs those charges are never stable, and in a larger cell the defect may not keep them.", "The chemical potentials rest on energies at 0 K in r²SCAN, by our DFT code, of the elements, the host and any competing phases, each relaxed within its symmetry and searched for lower magnetic states in small cells. Those phases were picked from lists of known and predicted crystals by earlier calculations and learned potentials' estimates, so one may have been missed. Unmeasured cells that seem to be only the host with a little of the guest weren't counted."], "on HSE06": ["Our DFT code then relaxed the perfect cell and ten of the defect's structures in HSE06, on the same lattice. The perfect cell's atoms hardly moved. The valence-band top is the perfect cell's highest level, moved by HSE06's step from its k-point to the true top, and the gap of 2.3 eV is HSE06's by our DFT code.", "At each structure's end our DFT code searched for a lower electronic state, with the net spin free. The atoms were held in that search, so it can miss a state that is lower only once they have moved. For the states that count it found none more than 0.03 eV lower.", "As the Fermi level rises through the gap, the defect's charge goes from +2 to +1, then 0, then −1. (+2/+1) lies 0.06 eV above the valence-band top and 2.22 eV below the conduction-band bottom. (+1/0) lies 0.73 eV above the valence-band top and 1.56 eV below the conduction-band bottom. (0/−1) lies 1.54 eV above the valence-band top and 0.74 eV below the conduction-band bottom.", "Counting from the valence-band top, the study from r²SCAN's energies, in the same gap, has (+2/+1) unsettled at 0.20 eV; (+1/0) at 0.93 eV; (0/−1) at 1.67 eV. That study's energy at a charge of +1 isn't plain r²SCAN's, whose self-interaction tends to spread a carrier. The trapped hole's energy is taken from its orbital, as calculated in the same structure without that carrier.", "At a charge of 0, it has 4 P at 2.30 Å, where Al had 4 P at 2.37 Å, and lies 0.3 Å off the site. At a charge of +1, with one unpaired electron and 44% of the atoms' spin on one Rh, it has 4 P at 2.31 Å, where Al had 4 P at 2.37 Å. At a charge of −1, with three unpaired electrons and 50% of the atoms' spin on one Rh, it has 4 P at 2.36 Å, where Al had 4 P at 2.37 Å. At a charge of +2, it has 4 P at 2.28 Å, where Al had 4 P at 2.37 Å.", "The defect's own relaxation in HSE06 gained 0.01 eV at +2, 0.00 eV at +1, 0.01 eV at 0, 0.00 eV at −1, 0.01 eV at −2, 0.01 eV at −3 and 0.01 eV at −4. With self-interaction taken out, the study in r²SCAN traps a hole 0.93 eV from the valence-band top, at a charge of +1. Methods can differ by half an eV or more on such a carrier, even on one structure.", "At a charge of +1 the defect can capture an electron from the conduction-band bottom, which frees 1.56 eV. The atoms then move, by 2.8 amu^½ Å in mass-weighted distance, and give 0.29 eV to phonons, so the emission peaks at 1.27 eV. Of that relaxation, 0.05 eV is the correction for the cell's size, mostly for the ions' polarisation beyond it. The motion and its forces are only those within the cell. By the forces that set off that motion, the phonons' mean energy is 33 meV, and so the Huang–Rhys factor is 8.6. That makes the band 0.23 eV wide at half its height in the cold, and 0.31 eV at 300 K. The two states' parabolas cross 1.4 eV up, which is the classical barrier to capture without light. Any error in HSE06's gap passes into these energies. Stiff modes rule the phonons' mean energy, so the Huang–Rhys factor is a lower bound. This isn't the light of a transition within Rh's own d or f shells, which wasn't calculated. This hybrid's light, as it's calculated here, wasn't checked against measurement.", "Where Rh has a partly filled d or f shell, its levels are less sure, since its starting structures and spins come from semilocal functionals, and a hybrid too can misplace such a shell. That near the valence-band top, and at so high a charge, (+2/+1) may not lie in the gap at all, given the error of the correction for the cell's size."], "on DD-RSH-CAM": ["Our DFT code then relaxed the perfect cell and ten of the defect's structures in DD-RSH-CAM, on the same lattice. The perfect cell's atoms hardly moved. The valence-band top is the perfect cell's highest level, moved by DD-RSH-CAM's step from its k-point to the true top, and the gap of 2.5 eV is DD-RSH-CAM's by our DFT code. DD-RSH-CAM's share of exact exchange falls from 100% at short range to 14% at long range, which is the inverse of the crystal's electronic permittivity, and is half way between at 0.4 Å.", "At each structure's end our DFT code searched for a lower electronic state, with the net spin free. The atoms were held in that search, so it can miss a state that is lower only once they have moved. For the states that count it found none more than 0.03 eV lower.", "As the Fermi level rises through the gap, the defect's charge goes from +2 to +1, then 0, then −1. (+2/+1) lies 0.13 eV above the valence-band top and 2.36 eV below the conduction-band bottom. (+1/0) lies 0.82 eV above the valence-band top and 1.67 eV below the conduction-band bottom. (0/−1) lies 1.46 eV above the valence-band top and 1.03 eV below the conduction-band bottom.", "Counting from the valence-band top, the study from r²SCAN's energies, in HSE06's gap of 2.3 eV, has (+2/+1) unsettled at 0.20 eV; (+1/0) at 0.93 eV; (0/−1) at 1.67 eV. That puts (+1/0) 1.36 eV and (0/−1) 0.61 eV below HSE06's conduction-band bottom. That study's energy at a charge of +1 isn't plain r²SCAN's, whose self-interaction tends to spread a carrier. The trapped hole's energy is taken from its orbital, as calculated in the same structure without that carrier.", "At a charge of 0, it has 4 P at 2.30 Å, where Al had 4 P at 2.37 Å, and lies 0.3 Å off the site. At a charge of +1, with one unpaired electron and 51% of the atoms' spin on one Rh, it has 4 P at 2.29 to 2.32 Å, where Al had 4 P at 2.37 Å. At a charge of −1, with three unpaired electrons and 57% of the atoms' spin on one Rh, it has 4 P at 2.37 Å, where Al had 4 P at 2.37 Å. At a charge of +2, it has 4 P at 2.28 Å, where Al had 4 P at 2.37 Å.", "The defect's own relaxation in DD-RSH-CAM gained 0.01 eV at +2, 0.00 eV at +1, 0.01 eV at 0, 0.01 eV at −1, 0.01 eV at −2, 0.01 eV at −3 and 0.02 eV at −4. With self-interaction taken out, the study in r²SCAN traps a hole 0.93 eV from the valence-band top, at a charge of +1. Methods can differ by half an eV or more on such a carrier, even on one structure.", "At a charge of +1 the defect can capture an electron from the conduction-band bottom, which frees 1.67 eV. The atoms then move, by 2.9 amu^½ Å in mass-weighted distance, and give 0.32 eV to phonons, so the emission peaks at 1.35 eV. Of that relaxation, 0.05 eV is the correction for the cell's size, mostly for the ions' polarisation beyond it. The motion and its forces are only those within the cell. By the forces that set off that motion, the phonons' mean energy is 34 meV, and so the Huang–Rhys factor is 9.3. That makes the band 0.25 eV wide at half its height in the cold, and 0.32 eV at 300 K. The two states' parabolas cross 1.4 eV up, which is the classical barrier to capture without light. Any error in DD-RSH-CAM's gap passes into these energies. Stiff modes rule the phonons' mean energy, so the Huang–Rhys factor is a lower bound. This isn't the light of a transition within Rh's own d or f shells, which wasn't calculated. This hybrid's light, as it's calculated here, wasn't checked against measurement.", "Where Rh has a partly filled d or f shell, its levels are less sure, since its starting structures and spins come from semilocal functionals, and a hybrid too can misplace such a shell. That near the valence-band top, and at so high a charge, (+2/+1) may not lie in the gap at all, given the error of the correction for the cell's size."]}, "run_times": ["HSE06 single point, with a search for lower states, in our DFT code, 2 runs (54 atoms): 120 to 221 s each on 8 vCPUs (Intel Xeon).", "HSE06 relaxation, with a search for lower states, in our DFT code, 11 runs (54 atoms): 40 to 710 s each on 8 vCPUs (AMD EPYC, Intel Xeon).", "HSE06 band edges of the host in our DFT code (2 atoms): 8 s on 16 vCPUs (AMD EPYC).", "DD-RSH-CAM single point, with a search for lower states, in our DFT code, 2 runs (54 atoms): 97 to 178 s each on 8 vCPUs (AMD EPYC, Intel Xeon).", "DD-RSH-CAM relaxation, with a search for lower states, in our DFT code, 11 runs (54 atoms): 124 to 870 s each on 8 vCPUs (AMD EPYC, Intel Xeon).", "DD-RSH-CAM band edges of the host in our DFT code (2 atoms): 9 s on 16 vCPUs (AMD EPYC).", "HSE06 single point of a reference in our DFT code, 2 runs (1 atoms): 7 to 16 s each on 8 vCPUs (AMD EPYC).", "r²SCAN single point, with a search for lower states, in our DFT code, 5 runs (54 atoms): 48 to 221 s each on 8 vCPUs (AMD EPYC, Intel Xeon).", "r²SCAN single point of a reference in our DFT code, 2 runs (1 atoms): 3 to 5 s each on 8 vCPUs (AMD EPYC)."]}